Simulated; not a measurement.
{"formula": "BaZrGe2O7", "space_group": "C2", "property": "orbital make-up of the electronic states", "method": {"name": "r²SCAN, with Löwdin's projections of the states", "program": "our DFT code", "known_error": "In our tests on 61 crystals, our DFT code and VASP agreed within 0.05 eV on a centre and 1 point on a share nine times in ten, but another choice of orbitals often changes a share by 10 to 60% of itself, and typically moves a centre by 0.1 eV, or by 0.3 for an early metal's d and 0.7 for a metal's p."}, "notes": ["Our DFT code projects the states on free atoms' orbitals, made orthogonal by Löwdin's method, and our own script averages over energy, so counts and shares are approximate.", "A shell's centre is the mean energy of the middle 80% of its filled states, over all its element's atoms, and its marks are the means around their 10% and 90% points. Its count includes its share of the bonds, so a formally empty shell has one too.", "What a shell has below the lowest energy that is counted, as in the 2s bands of N, O and F, is left out, so its count can be short.", "Energies are from the valence-band top, and states are counted down to −12 eV, or −17 for Ba 5p and Ge 4s. A shell may have gaps between its marks, so its centre is a mean and needn't be a level. Weight in a distant band can pull a mark far out, and the centre too.", "The shares of the highest filled and the lowest empty state are means over any states that are degenerate with them. Those within 0.3 eV can differ, since a flatter band nearby can outweigh that state.", "The empty d shell of Ba is projected on for the shares, and not for the counts.", "The d shell of Ba is wide enough to take in part of the neighbours' states, so its weight in the filled states can be too high.", "These states are calculated without spin–orbit coupling, which would split Ba 5p.", "The remaining notes are on the crystal's structure and ground state.", "The gap in r²SCAN is typically 20 to 30% too narrow, by our tests."], "caution": "Some of these results are doubtful; see the notes after them.", "structure": {"cell": {"a": 7.39, "b": 8.972, "c": 4.878, "beta": 98.95}, "sites": [["Ba", "2a", 0, 0, 0], ["Zr", "2a", 0, 0.587, 0], ["Ge", "4c", 0.2139, 0.2656, 0.433], ["O", "2b", 0, 0.1872, 0.5], ["O", "4c", 0.1349, 0.7664, 0.2594], ["O", "4c", 0.1669, 0.4296, 0.2391], ["O", "4c", 0.2057, 0.628, 0.7733]], "relaxed_in": "r²SCAN", "starting_structure": "a calculated one from the Alexandria database"}, "values": {"filled_shells": {"Ba 5p": {"electrons_per_atom": 5.9, "centre_eV": -9.75, "lower_mark_eV": -9.9, "upper_mark_eV": -7.6}, "Zr 4d": {"electrons_per_atom": 1.7, "centre_eV": -2.88, "lower_mark_eV": -5.4, "upper_mark_eV": -1.3}, "Ge 4s": {"electrons_per_atom": 0.5, "centre_eV": -6.88, "lower_mark_eV": -7.7, "upper_mark_eV": -5.6}, "Ge 4p": {"electrons_per_atom": 1.0, "centre_eV": -3.79, "lower_mark_eV": -5.3, "upper_mark_eV": -2.1}, "O 2p": {"electrons_per_atom": 5.1, "centre_eV": -2.02, "lower_mark_eV": -5.1, "upper_mark_eV": -0.4}}, "shares_within_0.3_eV_of_the_valence_band_top_percent": {"O 2p": 95, "Ba 5d": 1, "Zr 4d": 1, "Ge 4p": 1, "the rest": 3}, "shares_within_0.3_eV_of_the_conduction_band_bottom_percent": {"Ge 4s": 18, "O 2p": 13, "Zr 4d": 11, "Ge 4p": 3, "Ba 5d": 2, "the rest": 53}, "shares_of_the_highest_filled_state_percent": {"O 2p": 94, "the rest": 5}, "shares_of_the_lowest_empty_state_percent": {"Ge 4s": 17, "O 2p": 11, "Zr 4d": 6, "Ba 5d": 2, "Ge 4p": 2, "the rest": 62}}, "ground_state": {"method": "r²SCAN", "program": "our DFT code", "energy_above_hull_meV_per_atom": 49, "magnetic_order": "none"}, "notes_on_the_results": {"notes": ["The highest energy at which Ba 5p holds most of the states is −9.57 eV, and the next band begins 1.80 eV above that.", "The rest of the states lies in shells that aren't named, such as most elements' outer s, or in no orbital, as between the atoms. At the conduction-band bottom it is so large that the named shells are a poor description. Most metals' empty p shells aren't projected on, so their neighbours' counts and shares take in part of that weight."]}, "run_times": {"this_property": ["Our DFT code, r²SCAN single point with density of states, 2 runs (11 atoms, 5×5×5 k-mesh, 1,200-point k-mesh for the density of states): 34 to 37 s each on 16 vCPUs (AMD EPYC).", "Of these, the runs added for the analysis of the shells (methods run: r²SCAN) used 9.9 vCPU-minutes.", "Of these, the runs added for the analysis of the band edges (methods run: r²SCAN) used 9.1 vCPU-minutes.", "A calculation may also rest on runs that weren't added for it."]}}